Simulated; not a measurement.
{"title": "Selective deposition: Ru(tmm)(CO)₃ [tricarbonyl(trimethylenemethane)ruthenium] on a layer of the inhibitor aniline on bare Ru(0001)", "layer": {"each_molecule_binds_by": "aniline → C₆H₆N* + ½ H₂", "molecules_in_the_full_cell": 3, "molecules_per_nm2": 1.9, "note": "The layer is taken as given here, whether or not it would form and last at a process's temperature."}, "notation": "A star marks what is bound to the surface, and an inhibitor's group is written as its formula in square brackets.", "series": [{"series": "Selective deposition: Ru(tmm)(CO)₃ [tricarbonyl(trimethylenemethane)ruthenium] on a layer of aniline on each surface", "what_changes": "the surface"}, {"series": "Selective deposition: each precursor on a layer of aniline on bare Ru(0001)", "what_changes": "the precursor"}, {"series": "Selective deposition: Ru(tmm)(CO)₃ [tricarbonyl(trimethylenemethane)ruthenium] on a layer of each inhibitor on bare Ru(0001)", "what_changes": "the inhibitor"}], "method": {"slab": "The slab was cut from the bulk crystal, with 4 atomic layers. The lowest 2 are held at the bulk's places. Its pattern was then repeated in a wider cell. Learned potentials proposed the layer's packing. For this record DFT relaxed all but the 50 held atoms of the slab's 139 (Ru₁₀₀C₁₈H₁₈N₃), in a periodic cell of 13.49 by 13.49 Å at 120° (1.57 nm²) that is 27.5 Å high. Those atoms and that height are the full layer's.", "dft": "Plane-wave PAW DFT, with a cutoff of 540 eV (around which the plane waves fade out), a 2×2 mesh of k-points shifted from Γ by 0.5 and 0.5 of a step, Gaussian smearing of 0.2 eV and a dipole correction. Each gas is one molecule in a box, at the same cutoff. Structures were converged on r²SCAN+rVV10's own forces, to 0.05 eV/Å, or at worst 0.1, unless a doubt says otherwise, by our optimiser, in which a learned potential only chooses the next point. Each energy is then a single point with a search for lower electronic states, magnetic ones included. The values in optB88-vdW and rev-vdW-DF2 are such single points on r²SCAN+rVV10's structures, and not those methods' own minima or saddles.", "search": "The structures were proposed by the potential PET-MAD (PET-MAD-S 1.6, learned from r²SCAN without spin), with D3(BJ) added. For binding, the whole precursor was dropped on the layer from up to 32 starts, and the lowest were briefly annealed with the layer. A reaction's own start counts as bound too, unless the potential's way in to it has a hump that would hinder it. A lower start behind such a hump is noted, or listed as a reaction if it binds by over 1.8 eV. Each search's energies count from the lowest, in DFT, of a few forms of the layer alone, among them any lower one that it had itself made. These reactions were searched, unless a note says otherwise: up to three sorts with the face itself, at the roomiest places that the layer leaves, and the likeliest of a few sorts of attack on the inhibitor. For each, the precursor was lowered into the layer from up to 32 starts, held with its bonds half made, and annealed. The lowest structures were climbed to saddles, or scanned along those bonds. Where the top was low, the precursor was also drawn back out by stages, to look for a higher point on its way in. DFT then converged the best path's top and its products, but didn't follow the path between them. A saddle has a negative curvature in DFT along the reacting bonds, and may have soft unstable motions besides. Where none was reached, the top is a structure that springs held, without the springs' energy, which can lie above or below the true saddle. Where the way in has a top too, the values are for the one whose free energy at 500 K is estimated to be higher, and each rate takes whichever is higher by its own method and temperature. A second learned potential also annealed some of the best structures, and its structure is used where DFT found that clearly lower. A lower pose or path, or another reaction altogether, may exist.", "states": "All of these are r²SCAN+rVV10's, unless a key names another method. An atom's number is its place in the cell, and a bonded neighbour is any atom within about 1.3 times the sum of the covalent radii, which at a saddle can be a mere contact. Energies count from the surface before the step, with any arriving gas far away. The dipole is the whole cell's, and is positive where its positive end is on top. The room above a site is the mean distance to the inhibitors' nearest heavy atom from points 1.5, 3 and 4.5 Å above it, each counted up to 6 Å. Positions are those of the precursor and the atoms that hold it, with the vacuum along +z.", "rates": "Rates are by transition-state theory, from each named method's energies on r²SCAN+rVV10's structures, with a value for each temperature. The spread is the range of the methods' logarithms. rev-vdW-DF2 and optB88-vdW are close kin, so their agreement shows little. Gases are ideal, with their translation, rigid rotation, symmetry number and spin. Estimated vibrations come from a rule of ours, which turns a gas's rigid motions into soft vibrations and is fitted to calculated ones, so their prefactors are only typical ones. On 919 calculated states, most of them outside that fit, it misses the free energy's thermal part by 12% on average (about 13-fold in a rate at 280 °C), and by far more with bulky ligands, so it's shifted to match a like calculated state where there is one. For a bulky precursor that is bonded or reacting on an insulator's layer, that shift instead comes from fits of ours to how tightly its structure is held, made on about 4,000 calculated states. With each face left out in turn, they miss those states' thermal part by 5% on average (about threefold in a rate at 250 °C). They're less sure in the most crowded states, and at a top that is no saddle. On a conductor's layer the same fits are used, and are less sure, since they were made on insulators. They're corrected there by half of their mean miss on the clean face, for that precursor or else for others. Every site is taken to cover 0.2 nm², to match the calculated one, to ignore its neighbours and to trap each molecule that strikes it while it's empty. Desorption follows from that by detailed balance. “At once” marks a constant over kT/h, about 10¹³ s⁻¹, where this theory fails and no spread is given. A reaction's rate is how fast an unreacted site is converted for good, if that were its only reaction. A product can fall back until its by-product leaves, or until a further step uses it up, which is assumed to take a second. Only the time that a site spends unreacted is counted, so a rate can exceed that step's. The rate includes the wait for a molecule, so it can't exceed the collisions, and methods that all reach that limit may still differ on the barrier. Tunnelling, other conformers and a weakly bound molecule's free gliding are left out, so the spread isn't the whole error. These are single steps on an ideal face, and not rates of growth."}, "known_errors": ["This method's transition states missed our check against measurements: r²SCAN+rVV10 put 18 of 19, mostly of small molecules on silicon and metals, lower against the gas than experiments do, and was off by 0.38 eV on average (76% of their mean size, or 3.7 decades in a rate at 250 °C), and rev-vdW-DF2 by 0.30 eV (59%). A second check judged r²SCAN+rVV10's mean errors by pass marks that we fixed beforehand. Its measurements are mostly of small molecules, and its desorptions mostly of weakly bound ones, near 200 K. The 55 free-energy barriers to desorption from metals were 22% off, mostly too high, which passes, but is no better than guessing one value for all (rev-vdW-DF2 was 30% off, mostly too low, and misses). Without Au and Ag r²SCAN+rVV10's error is 32%, which would miss. The 31 on bare oxides and graphite were 18% off, which passes (rev-vdW-DF2 was 29% off, and misses). The 20 prefactors of desorption were 1.5 decades off, mostly too high, which only just passes, but is no better than guessing one value for all. The 16 free-energy barriers to a first reaction on metals were 26% off, mostly too low, which misses (rev-vdW-DF2 was 26% off, mostly too low, and misses). The 14 free-energy barriers to a layer's decomposition on metals were 51% off, mostly too high, which misses, and is no better than guessing one value for all (rev-vdW-DF2 was 50% off, and misses). The worst was four times too high, in a perfect layer that left its fragments no free site, and 3 more layers gave no value. The 10 chances that a precursor reacts at a collision were 4.2 decades off, too high in 8, which misses, and is no better than guessing one value for all (rev-vdW-DF2 was 4.0 decades off, too high in 8, and misses). About half of those references are our estimates from the dose that saturates a face, whereas the calculation is for its best site. The 12 chances that H₂ or CH₄ reacts at a collision with a metal were 1.6 decades off, too high in 12, which passes (rev-vdW-DF2 was 1.0 decades off, too high in 10, and passes). The 43 full layers' densities were 27% off, which misses. On metals the outcome was right for 42 of 43 molecules that react on heating, and 18 of 27 that leave whole, which misses. Another 5 of its slowest cases hadn't ended. No rate was checked for a precursor of Mo, Ru or Hf, on a native oxide, or for any precursor on a layer.", "The layer is one packing in a small periodic cell, on an ideal slab, and a missing molecule repeats in every cell. A real layer has a range of gaps, and boundaries and dirt, and can spread aside to make room. A co-reactant can also change it, as by hydrolysing a silane's remaining ligands. So these numbers don't say whether a real film grows. No barrier in a layer has been checked against a measurement.", "Forty cases on layers were searched again, from another seed and with twice the effort. In r²SCAN+rVV10, 76 bound states moved by 0.06 eV on average (5% of the binding), and three were lower by 0.2 to 0.9 eV. 126 reactions' tops moved by 0.15 eV (13% of their mean distance from the gas's level): 12 were lower by 0.2 to 1.3 eV, and 14 higher by 0.2 to 1.0. So the fastest rate at 250 °C moved over a hundredfold on 17 of 75 faces. Both searches share their potentials and their rules for sites, and can miss the same path.", "Outside the rates, energies are electronic ones, extrapolated to no smearing, with no zero-point, thermal or entropy terms and no spin–orbit coupling. They hold for this slab and coverage, and the slab's size wasn't varied for this case.", "These are calculated steps on ideal slabs, and no forecast of whether or where a film grows, even where the methods agree. A rule that we built on such steps called 22 of 50 published cases of selective deposition rightly (44%), where always saying “no selectivity” gets 25."], "on_the_full_layer": {"the_layer_alone": {"room_above_the_roomiest_site_Å": 3.2, "work_function_eV": 3.72, "dipole_e_Å": 1.22}, "binding": {"value": {"quantity": "adsorption energy of the whole precursor, which is negative where it binds", "eV": {"r²SCAN+rVV10": -3.82, "optB88-vdW": -3.19, "rev-vdW-DF2": -3.33}, "agreement": "The slab's 3 methods with dispersion agree on the sign, and span 0.63 eV, or 16% of r²SCAN+rVV10's value."}, "held_by": "bonding of its C to the face's Ru, bonding of its Ru to the face's Ru, bonding of its O to the face's Ru and hydrogen bonding of its O to an inhibitor's H", "shortest_distances_Å": {"its C to the face's Ru": 1.94}, "height_of_its_Ru_above_the_undisturbed_layer's_highest_heavy_atom_Å": 0.1, "bader_charge_of_the_bound_molecule_e": -1.5}, "reactions": [{"sort": "scission of its Ru–CO bond", "equation": "Ru(tmm)(CO)₃ → Ru(tmm)(CO)₂* + CO*", "outcome": "DFT converged a saddle, which in the learned potential leads from the whole precursor to the products. On the way in between the inhibitors, the potential found no hump that lay above both its own top of the reaction and a level 1.1 eV under the gas.", "values": [{"quantity": "energy of the saddle, from the layer and the gas apart", "eV": {"r²SCAN+rVV10": -3.72, "optB88-vdW": -3.06, "rev-vdW-DF2": -3.21}, "agreement": "The slab's 3 methods with dispersion agree on the sign, and span 0.66 eV, or 18% of r²SCAN+rVV10's value."}, {"quantity": "barrier, from the bound precursor to the saddle", "eV": {"r²SCAN+rVV10": 0.11, "optB88-vdW": 0.13, "rev-vdW-DF2": 0.12}, "agreement": "The slab's 3 methods with dispersion span 0.02 eV, or 18% of r²SCAN+rVV10's value."}, {"quantity": "that top less the same reaction's on the clean face, each from its own reactants apart, in its own cell and at its own best site, which needn't be the same one", "eV": {"r²SCAN+rVV10": 0.22, "optB88-vdW": 0.09, "rev-vdW-DF2": 0.12}, "agreement": "The slab's 3 methods with dispersion agree on the sign, and span 0.13 eV, or 59% of r²SCAN+rVV10's value."}, {"quantity": "reaction energy with all the products on the surface, from the layer and the gas apart", "eV": {"r²SCAN+rVV10": -4.05, "optB88-vdW": -3.37, "rev-vdW-DF2": -3.57}, "agreement": "The slab's 3 methods with dispersion agree on the sign, and span 0.68 eV, or 17% of r²SCAN+rVV10's value."}], "states": [{"state": "the reaction's top", "energy_eV": -3.72, "lengths_Å": {"Ru140–C153": 2.75, "Ru140–Ru97": 3.0, "C153–Ru76": 2.56}, "height_of_its_Ru_above_the_undisturbed_layer's_highest_heavy_atom_Å": 0.1, "bonded_neighbours_Å": {"Ru76": "9 Ru at 2.56 to 2.70", "Ru97": "C153 1.87, 10 Ru at 2.65 to 3.00", "Ru140": "C151 2.00, C142 2.08, C155 2.14, C143 2.21, C141 2.23, C144 2.26, Ru98 2.65, Ru77 2.71, Ru97 3.00", "C153": "O154 1.19, Ru97 1.87"}, "bader_charges_e": {"Ru76": 0.07, "Ru97": 0.13, "Ru140": 0.66, "C153": 0.7}, "work_function_eV": 3.95, "dipole_e_Å": 1.0}, {"state": "the products on the surface", "energy_eV": -4.05, "lengths_Å": {"Ru140–C153": 3.52, "Ru140–Ru97": 3.09, "C153–Ru76": 2.06}, "height_of_its_Ru_above_the_undisturbed_layer's_highest_heavy_atom_Å": 0.1, "bonded_neighbours_Å": {"Ru76": "C153 2.06, 9 Ru at 2.60 to 2.72", "Ru97": "C153 2.05, 10 Ru at 2.63 to 3.09", "Ru140": "C151 1.99, C142 2.08, C155 2.12, C143 2.22, C141 2.22, C144 2.25, Ru98 2.59, Ru77 2.69, Ru97 3.09, Ru78 3.10", "C153": "O154 1.21, Ru97 2.05, Ru76 2.06, Ru96 2.11"}, "bader_charges_e": {"Ru76": 0.14, "Ru97": 0.11, "Ru140": 0.62, "C153": 0.54}, "work_function_eV": 4.01, "dipole_e_Å": 0.96}], "positions_Å": {"the reaction's top": "Ru76 12.16 0.79 12.30; Ru77 9.49 0.77 12.32; Ru78 6.75 0.77 12.48; Ru82 8.12 3.11 12.32; Ru97 10.79 -1.52 12.47; Ru98 8.07 -1.60 12.33; Ru140 8.94 -0.56 14.62; C141 9.56 -1.76 16.39; C142 9.05 -0.46 16.69; C143 7.66 -0.29 16.40; C144 9.87 0.62 16.30; H145 10.63 -1.92 16.44; H146 8.93 -2.62 16.56; H147 7.24 0.71 16.49; H148 6.98 -1.12 16.57; H149 9.46 1.62 16.38; H150 10.95 0.51 16.35; C151 7.83 -2.18 14.21; O152 7.25 -3.09 14.76; C153 11.60 -0.97 14.06; O154 12.29 -0.80 15.01; C155 8.28 1.34 13.86; O156 8.16 2.46 14.45"}}], "not_searched": ["No further reaction was searched, since in the learned potential the precursor reacts freely with the face itself."], "note_on_the_rates": "The bound precursor hardly leaves at these temperatures, so its metal is taken up however slowly it then reacts.", "rates": {"celsius": [150, 250, 350], "gas_pressure_Pa": 10, "log10_collisions_with_a_site_per_second": [4.2, 4.2, 4.1], "the_whole_molecule": {"vibrations": "estimated", "entropy_of_adsorption_J_per_mol_K_at_250_C_and_1_bar": -239, "desorption": {"log10_prefactor_per_second_at_250_C": 20.4, "arrhenius_activation_energy_eV_at_250_C": {"r²SCAN+rVV10": 3.79, "rev-vdW-DF2": 3.3, "optB88-vdW": 3.15}, "log10_rate_constant_per_second": {"r²SCAN+rVV10": [-24.7, -16.1, -10.2], "rev-vdW-DF2": [-18.9, -11.3, -6.3], "optB88-vdW": [-17.1, -9.9, -5.1], "spread": [7.6, 6.2, 5.1]}}, "log10_share_of_sites_taken_if_it_did_not_react": {"r²SCAN+rVV10": [0.0, 0.0, 0.0], "rev-vdW-DF2": [0.0, 0.0, 0.0], "optB88-vdW": [0.0, 0.0, 0.0], "spread": [0.0, 0.0, 0.0]}}, "reactions": [{"equation": "Ru(tmm)(CO)₃ → Ru(tmm)(CO)₂* + CO*", "note": "By r²SCAN+rVV10 at 150 °C its product mostly falls back, so its rate rests on the assumed further step, and would be higher if that is quicker.", "vibrations": "estimated", "over_its_transition_state_from_the_bound_molecule": {"log10_prefactor_per_second_at_250_C": 12.9, "arrhenius_activation_energy_eV_at_250_C": {"r²SCAN+rVV10": 0.09, "rev-vdW-DF2": 0.1, "optB88-vdW": 0.11}, "log10_rate_constant_per_second": {"r²SCAN+rVV10": [11.9, 12.0, 12.2], "rev-vdW-DF2": [11.7, 11.9, 12.0], "optB88-vdW": [11.6, 11.8, 12.0], "spread": [0.3, 0.2, 0.2]}}, "log10_reverse_rate_constant_per_second": {"r²SCAN+rVV10": [9.0, 9.7, 10.2], "rev-vdW-DF2": [8.7, 9.5, 10.0], "optB88-vdW": [9.3, 9.9, 10.4], "spread": [0.6, 0.4, 0.4]}, "log10_rate_of_first_reaching_its_product_per_site_per_second": {"r²SCAN+rVV10": [4.2, 4.2, 4.1], "rev-vdW-DF2": [4.2, 4.2, 4.1], "optB88-vdW": [4.2, 4.2, 4.1], "spread": [0.0, 0.0, 0.0]}, "log10_rate_per_site_per_second": {"r²SCAN+rVV10": [2.9, 2.4, 2.0], "rev-vdW-DF2": [2.9, 2.4, 2.1], "optB88-vdW": [2.3, 1.9, 1.6], "spread": [0.6, 0.5, 0.5]}}]}}, "on_the_layer_with_one_molecule_missing": {"the_layer_alone": {"room_above_the_roomiest_site_Å": 4.9, "work_function_eV": 4.07, "dipole_e_Å": 0.94}, "binding": {"doubts": ["Some of these results are doubtful; see the notes after them."], "value": {"quantity": "adsorption energy of the whole precursor, which is negative where it binds", "eV": {"r²SCAN+rVV10": -4.12, "optB88-vdW": -3.31, "rev-vdW-DF2": -3.48}, "agreement": "The slab's 3 methods with dispersion agree on the sign, and span 0.81 eV, or 20% of r²SCAN+rVV10's value."}, "held_by": "bonding of its C to the face's Ru, bonding of its Ru to the face's Ru and bonding of its O to the face's Ru", "shortest_distances_Å": {"its C to the face's Ru": 1.94}, "height_of_its_Ru_above_the_undisturbed_layer's_highest_heavy_atom_Å": 0.1, "bader_charge_of_the_bound_molecule_e": -1.24, "notes_on_the_results": {"doubts": ["A second and harder search, whose own runs aren't listed, proposed the bound precursor."]}}, "reactions": [{"sort": "scission of its Ru–CO bond", "equation": "Ru(tmm)(CO)₃ → Ru(tmm)(CO)₂* + CO*", "outcome": "DFT converged a saddle, which in the learned potential leads from the whole precursor to the products. On the way in between the inhibitors, the potential found no hump that lay above both its own top of the reaction and a level 1.1 eV under the gas.", "values": [{"quantity": "energy of the saddle, from the layer and the gas apart", "eV": {"r²SCAN+rVV10": -3.94, "optB88-vdW": -3.19, "rev-vdW-DF2": -3.33}, "agreement": "The slab's 3 methods with dispersion agree on the sign, and span 0.75 eV, or 19% of r²SCAN+rVV10's value."}, {"quantity": "barrier, from the bound precursor to the saddle", "eV": {"r²SCAN+rVV10": 0.18, "optB88-vdW": 0.12, "rev-vdW-DF2": 0.15}, "agreement": "The slab's 3 methods with dispersion span 0.06 eV, or 33% of r²SCAN+rVV10's value."}, {"quantity": "that top less the same reaction's on the clean face, each from its own reactants apart, in its own cell and at its own best site, which needn't be the same one", "eV": {"r²SCAN+rVV10": 0.0, "optB88-vdW": -0.04, "rev-vdW-DF2": 0.0}, "agreement": "The slab's 3 methods with dispersion span 0.04 eV."}, {"quantity": "reaction energy with all the products on the surface, from the layer and the gas apart", "eV": {"r²SCAN+rVV10": -4.14, "optB88-vdW": -3.38, "rev-vdW-DF2": -3.57}, "agreement": "The slab's 3 methods with dispersion agree on the sign, and span 0.76 eV, or 18% of r²SCAN+rVV10's value."}], "states": [{"state": "the reaction's top", "energy_eV": -3.94, "lengths_Å": {"Ru127–C140": 2.36, "C140–Ru76": 1.89}, "height_of_its_Ru_above_the_undisturbed_layer's_highest_heavy_atom_Å": 0.2, "bonded_neighbours_Å": {"Ru76": "C140 1.89, 10 Ru at 2.68 to 2.73", "Ru127": "C142 1.87, C138 2.10, C129 2.18, C130 2.18, C131 2.22, C140 2.36, Ru85 2.65, Ru76 2.73, Ru81 2.77", "C140": "O141 1.19, Ru76 1.89, Ru127 2.36"}, "bader_charges_e": {"Ru76": 0.08, "Ru127": 0.66, "C140": 0.73}, "work_function_eV": 4.22, "dipole_e_Å": 0.79}, {"state": "the products on the surface", "energy_eV": -4.14, "lengths_Å": {"Ru127–C140": 3.5, "C140–Ru76": 2.02}, "height_of_its_Ru_above_the_undisturbed_layer's_highest_heavy_atom_Å": 0.1, "bonded_neighbours_Å": {"Ru76": "C140 2.02, 10 Ru at 2.62 to 2.84", "Ru127": "C142 1.86, C138 1.97, C129 2.16, C130 2.20, C131 2.27, Ru85 2.55, Ru81 2.71, Ru76 2.84", "C140": "O141 1.20, Ru76 2.02, Ru97 2.13, Ru96 2.16"}, "bader_charges_e": {"Ru76": 0.08, "Ru127": 0.63, "C140": 0.58}, "work_function_eV": 4.23, "dipole_e_Å": 0.78}], "positions_Å": {"the reaction's top": "Ru76 12.14 0.77 12.47; Ru81 10.81 3.09 12.40; Ru82 8.13 3.11 12.29; Ru85 13.50 3.14 12.42; Ru86 9.48 5.42 12.32; Ru127 12.27 2.41 14.65; C128 9.54 3.78 14.02; C129 10.37 3.32 15.16; C130 11.42 4.13 15.69; C131 10.34 1.99 15.66; H132 8.50 3.31 14.18; H133 9.41 4.91 14.19; H134 11.65 4.06 16.75; H135 11.60 5.10 15.24; H136 10.52 1.82 16.71; H137 9.69 1.26 15.17; C138 13.91 3.66 14.28; O139 14.62 4.34 14.95; C140 12.55 0.11 14.20; O141 12.87 -0.72 14.99; C142 13.21 1.89 16.19; O143 13.81 1.59 17.12"}}], "not_searched": ["No further reaction was searched, since in the learned potential the precursor reacts freely with the face itself."], "note_on_the_rates": "The bound precursor hardly leaves at these temperatures, so its metal is taken up however slowly it then reacts.", "rates": {"celsius": [150, 250, 350], "gas_pressure_Pa": 10, "log10_collisions_with_a_site_per_second": [4.2, 4.2, 4.1], "the_whole_molecule": {"vibrations": "estimated", "entropy_of_adsorption_J_per_mol_K_at_250_C_and_1_bar": -209, "desorption": {"log10_prefactor_per_second_at_250_C": 18.9, "arrhenius_activation_energy_eV_at_250_C": {"r²SCAN+rVV10": 4.1, "rev-vdW-DF2": 3.46, "optB88-vdW": 3.29}, "log10_rate_constant_per_second": {"r²SCAN+rVV10": [-30.0, -20.6, -14.3], "rev-vdW-DF2": [-22.3, -14.4, -9.1], "optB88-vdW": [-20.3, -12.8, -7.7], "spread": [9.7, 7.8, 6.6]}}, "log10_share_of_sites_taken_if_it_did_not_react": {"r²SCAN+rVV10": [0.0, 0.0, 0.0], "rev-vdW-DF2": [0.0, 0.0, 0.0], "optB88-vdW": [0.0, 0.0, 0.0], "spread": [0.0, 0.0, 0.0]}}, "reactions": [{"equation": "Ru(tmm)(CO)₃ → Ru(tmm)(CO)₂* + CO*", "note": "By r²SCAN+rVV10 at 150 °C its product mostly falls back, so its rate rests on the assumed further step, and would be higher if that is quicker, as when its parts move apart on the metal or one of them desorbs.", "vibrations": "estimated", "over_its_transition_state_from_the_bound_molecule": {"log10_prefactor_per_second_at_250_C": 12.9, "arrhenius_activation_energy_eV_at_250_C": {"r²SCAN+rVV10": 0.16, "rev-vdW-DF2": 0.12, "optB88-vdW": 0.09}, "log10_rate_constant_per_second": {"r²SCAN+rVV10": [11.1, 11.4, 11.7], "rev-vdW-DF2": [11.5, 11.8, 12.0], "optB88-vdW": [11.8, 12.0, 12.2], "spread": [0.7, 0.6, 0.5]}}, "log10_reverse_rate_constant_per_second": {"r²SCAN+rVV10": [10.6, 11.0, 11.3], "rev-vdW-DF2": [10.1, 10.6, 11.0], "optB88-vdW": [10.7, 11.1, 11.4], "spread": [0.6, 0.5, 0.4]}, "log10_rate_of_first_reaching_its_product_per_site_per_second": {"r²SCAN+rVV10": [4.2, 4.2, 4.1], "rev-vdW-DF2": [4.2, 4.2, 4.1], "optB88-vdW": [4.2, 4.2, 4.1], "spread": [0.0, 0.0, 0.0]}, "log10_rate_per_site_per_second": {"r²SCAN+rVV10": [0.5, 0.4, 0.4], "rev-vdW-DF2": [1.3, 1.1, 1.0], "optB88-vdW": [1.1, 0.9, 0.8], "spread": [0.8, 0.7, 0.6]}}]}}, "run_times": ["annealing of the layer with the learned potential PET-MAD and D3(BJ), 2 runs (126 to 139 atoms): 431 to 497 s each on 16 vCPUs (AMD EPYC).", "search for the precursor's poses on the layer with the learned potential PET-MAD and D3(BJ), 2 runs (143 to 156 atoms): 816 to 1,191 s each on 16 vCPUs (AMD EPYC).", "search for the precursor's reaction in the layer with the learned potential PET-MAD and D3(BJ), 2 runs (143 to 156 atoms): 2,681 to 3,015 s each on 16 vCPUs (AMD EPYC, Intel Xeon).", "r²SCAN+rVV10 relaxation of a molecule in the DFT code, with the learned potential PET-MAD choosing the steps (17 atoms): 42 s on 8 vCPUs (AMD EPYC).", "r²SCAN+rVV10 single point of a molecule in the DFT code, with a search for lower electronic states (17 atoms): 45 s on 8 vCPUs (AMD EPYC).", "r²SCAN+rVV10 relaxation, with the learned potential PET-MAD choosing the steps, 11 runs (126 to 156 atoms): 87 to 628 s each on 16 vCPUs (AMD EPYC, Intel Xeon).", "anneals by molecular dynamics, and relaxations with a learned potential, and not DFT, 4 runs (143 to 156 atoms): 146 to 159 s each on one shared H100.", "r²SCAN+rVV10 single point, with a search for lower electronic states, 9 runs (126 to 156 atoms): 1,882 to 2,741 s each on 16 vCPUs (AMD EPYC, Intel Xeon).", "r²SCAN+rVV10 search for a saddle in the DFT code, with the learned potential PET-MAD choosing the steps, 2 runs (143 to 156 atoms): 686 to 748 s each on 16 vCPUs (AMD EPYC, Intel Xeon).", "rev-vdW-DF2 single point, with a search for lower electronic states, 9 runs (126 to 156 atoms): 886 to 1,365 s each on 16 vCPUs (AMD EPYC, Intel Xeon).", "optB88-vdW single point, with a search for lower electronic states, 9 runs (126 to 156 atoms): 849 to 2,322 s each on 16 vCPUs (AMD EPYC, Intel Xeon).", "rev-vdW-DF2 single point of a molecule in the DFT code, with a search for lower electronic states (17 atoms): 36 s on 8 vCPUs (AMD EPYC).", "optB88-vdW single point of a molecule in the DFT code, with a search for lower electronic states (17 atoms): 38 s on 8 vCPUs (AMD EPYC)."]}